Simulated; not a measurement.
{"film": "amorphous In–Ga–Zn oxide (In:Ga:Zn = 4:2:3)", "defect": "a proton", "series": "Protons in whole cells of amorphous In–Ga–Zn oxides, from film to film", "method": "Plane-wave PAW DFT in our DFT code, at the one k-point (¼, ¼, ¼) and at the film's own fixed lattice. r²SCAN found the structures, with the middle of a smooth cutoff at 330 eV in the searches and then at 540 eV. HSE06, DD-PBE0 and HISS are single points at those structures, at 510 eV. DD-PBE0 has 1/ε∞ = 0.267 of exact exchange, by the film's calculated ε∞, and HISS is a double range-separated hybrid. An even number of electrons was relaxed without spin, and then tested for a lower magnetic state in r²SCAN, but not in the hybrids. \"HSE06, relaxed\" has each structure converged again in HSE06. The search alone was at the k-point (½, ½, ½). A site is named by the metals about its O in the perfect film. The proton was relaxed from three starts on every O, and from more on the lower ones, with no anneal of the film. The hydride was relaxed in holes throughout the cell, and again about the lowest. A minimum or a hop wasn't kept if its atoms that move over 0.5 Å are 20 or more, and form a chain across the cell, and so join their own images. A glass can relax for good when it's disturbed. So at low or limiting minima the defect was undone and the film relaxed, and any gain of over 0.05 eV was added back there, and at each minimum that is nearer to that film than to the first. That test can miss a gain, so a low site may still owe some of its depth to one. It can also find a gain that a form hadn't taken, which puts that form too high. At −1, H was also searched throughout the cell as a hydroxyl beside two electrons that metals trap, mostly by drawing two metals together as the O between them made way. That search was at (¼, ¼, ¼), and passed over any form whose undoing left the glass itself lower. Each such form has its own correction for images. It had no hops, so how fast it arises is unknown. Hops between those minima were then tried in rounds, the likeliest to carry the flow first, by nudged elastic bands or from guessed saddles, and each saddle was converged and relaxed down both sides. It gets the lesser of their gains, and lies no lower than either. A converged elastic band also joins its own ends, at its top, and a low one that failed to was run longer, with twice the images. A band can step over a narrow saddle or a gain, or pass through a minimum or a hop that spans the cell, and so may join its ends too low. The search paired only minima whose O lie within 3.5 Å in the perfect film, and tried at most two hops between two O. But the film can shift two O together, so a last stage also allowed pairs whose O lie further apart, and any hop that was guessed to be low. It tried those that were likely to lower the way across, in up to six rounds. The long-range barrier is the top of the lowest way that was found from a site to its own periodic image, over the cell's lowest site, without the zero-point energy. The diffusivity D is that of one defect in equilibrium on the whole periodic network, as the mean of three axes. The search aims at the lowest way in any direction, so D is often that of one channel, which repeats from cell to cell. Rates are from harmonic transition-state theory with quantum modes and no thermal expansion, times Skodje and Truhlar's tunnelling factor for a parabolic barrier. A prefactor is one saddle's rate divided by exp(−barrier/kT), so it includes the zero-point energy, which the barrier leaves out. Every method's rate has r²SCAN's prefactor, in which any other mode within 15 cm⁻¹ of zero counts as 15. The modes are the whole cell's, at the search's settings. A site's share of the time includes its vibrations' free energy, and a rate from the lowest site counts only for that site's share. Only the sites and saddles that matter most were converged at 540 eV, and have their own hybrids and modes. The rest keep the search's energies, moved as those moved on average, though a hybrid can reorder them by a few tenths of an eV. A linear fit of ours, of the hybrids' energies to interatomic distances, then picked any further minima of charge +1 that a hybrid might put under the lowest, and up to three of those were converged too. One was passed over if it lay in another relaxed film, or if its own or a neighbour's undoing showed a gain in r²SCAN, or by that fit one of over half its depth in a hybrid. No value is the fit's. It also picked saddles to converge, where their assumed heights made a hybrid's way across seem too low or too high. A step's free energy is never taken as lower than that of either end. Where unconverged minima more than halved D in that way, the weightiest were converged too. A missed hop would make D too low, and a missed deeper site too high. A real film also has rarer and deeper sites than one cell, and other defects that trap, so fewer defects should move more slowly there. A formation energy has the Fermi level at the same method's conduction edge, with the atoms at rest, counts O from ½O₂ and H from ½H₂, and has Kumagai and Oba's correction for a charge's images, as the mean over the cell's converged structures at that charge. The level is the Fermi level at which the lowest forms that were found at the two charges tie, wherever they lie in the cell. It's counted from that edge, so one in the gap is negative. D at the edge is for the Fermi level at the conduction edge, if the proton freely becomes the cell's lowest hydride or, where that was searched, its lowest hydroxyl beside two trapped electrons, which are assumed not to move. It counts H's own three modes in each. A hydride can in fact hop, which may raise it by several decades where the (+1/−1) level is in the gap, while a lower form at −1 would lower it. In, Ga and Zn count as bonded to O within 2.65, 2.35 and 2.5 Å, and to H within 2.45, 2.2 and 2.25. A bond to O is broken or made if it passes that by 0.15 Å on both sides. Each quantity is over those cells that have it.", "film's_making": "The film is modelled by 6 cubic, periodic and stoichiometric cells of 168 atoms, with no surface and no hydrogen of their own. A learned potential cooled each from a melt, at 10 K/ps from 1,900 to 700 K, at no pressure. 2 more of this film's cells were dropped for beginning to crystallise. r²SCAN relaxed the cells to zero pressure, though a cube keeps a shear stress of about 1 GPa, and aged them: it put a vacancy (neutral, and +2) or a proton at each O, or a hydride beside each metal atom, relaxed, undid that and relaxed again, and kept any form that was over 0.04 eV lower with no O–O or metal–metal bond. A wider search can still find lower ones. A sputtered or ALD film isn't made so, and its structure may differ.", "known_errors": {"sites": "In six cells of different compositions, r²SCAN's search for the proton went on with more starts at every O and about 70% more hops, which lowered the lowest site in one, by 0.06 eV. An anneal by a learned potential, of 32 ps at up to 900 K, then led to a deeper site in two, by 0.12 and 0.18 eV (9 and 15% of the long-range barrier), or in all six, by up to 0.5, if changes that span the cell count. None of those cells was of lowered density. Some of a site's depth in a hybrid may be a gain of the film's that r²SCAN lacks. The remaining tests were of defects at single sites in such films. Forms in five compositions were relaxed again in cells eight times as large, in r²SCAN at the lower cutoff and with no new search. Some bare vacancies then gave their electrons to the band, and fell by 0.4 to 1.5 eV (30% of r²SCAN's gap or more), so the small cell can hold forms that a film wouldn't. They were all three neutral ones whose filled level lay within 0.3 eV of the conduction edge, three of 13 from there to 0.7, and seven of nine at +1 within 0.6, but none of 13 deeper forms. With electrons kept at the defect, 39 levels moved by 0.05 eV (root mean square; 4% of that gap), and 81 formation energies by 0.06, but 20 others, in which more than five atoms move over 0.5 Å, by 0.18 (15%). At the same structures, 16 r²SCAN levels differed in VASP by 0.04 eV, and 40 formation energies by 0.07 (root mean squares; 3 and 5% of the gap). From each method's conduction edge, 29 levels lay on average 0.57 eV higher in r²SCAN than in the RPA with G₀W₀'s edge, and 0.40 higher in HSE06 (19 and 14% of G₀W₀'s gap). DD-PBE0's and HISS's differed from the RPA's by 2 and 5% of it (root mean squares), though their gaps are 17% wider. Those tests were made before the hydroxyl was searched at −1. With about twice the starts its energy stayed within 0.05 eV at 17 of 24 sites, fell at six, by up to 0.3 eV (about 25% of r²SCAN's gap), and rose at one, by 0.4. A site then also starts from the whole cell's other minima, which lowered about one in eight, by a median of 0.3 eV and up to 1.2. Others may be missed by as much. In cells eight times as large, 20 forms with two electrons trapped beside one H were relaxed again too. Five of the nine whose filled level lay over r²SCAN's conduction edge or within 0.3 eV of it gave them to the band, but none of 11 deeper ones. With their electrons kept, their levels moved by 0.05 eV (root mean square; 3% of r²SCAN's gap). With the hydroxyl, 13 r²SCAN levels differed in VASP by 0.02 eV (2% of the gap), and 11 lay on average 0.57 eV over the RPA's, HSE06's 0.36 over, DD-PBE0's 0.04 under and HISS's 0.06 over (19, 12, 1 and 2% of G₀W₀'s gap). The correction for images puts its whole charge at the H, which by a model of two point charges lowers its level by about 0.02 eV.", "diffusion": "In six cells of different compositions, r²SCAN's search went on with more starts at every O and about 70% more hops, but within its limits on which minima it pairs. That moved the barrier by at most 0.04 eV (3%), and D at 300 °C by at most 0.4 of a decade. An anneal by a learned potential, of 32 ps at up to 900 K, then led to a deeper site in two, by 0.12 and 0.18 eV (9 and 15% of the barrier, and about a decade in D), or in all six, by up to 0.5, if changes that span the cell count. In 14 cells the lowest site and the two weightiest saddles were converged again in a cell eight times as large, in r²SCAN at the lower cutoff and with no new search. The heights of 27 saddles moved by 0.12 eV (root mean square; 9% of the mean barrier), and by up to 0.3, while 1 didn't converge. None of those cells was of lowered density. Some of a site's depth in a hybrid may be a gain of the film's that r²SCAN lacks. The remaining tests were of single hops in such films. At the full cutoff and with opposite finite differences, 12 hops' r²SCAN prefactors moved by 0.08 of a decade (root mean square; 20%), but the harmonic approximation itself wasn't tested. At the same structures, 31 r²SCAN barriers differed in VASP by 0.05 eV (root mean square; 6%). Against the RPA at the same structures, 36 barriers of defects with H were on average 12% lower in r²SCAN, and 7 to 8% in HSE06 and DD-PBE0, while HISS's scattered by 12%. For 24 of bare vacancies, the root mean square difference was 5% in HSE06 and DD-PBE0, 10% in r²SCAN and 14% in HISS."}, "lab_check": {"sites": "We found no measured thermodynamic level or formation energy of this defect in an amorphous film, so those and their trends with composition are unchecked. r²SCAN and HSE06 make H a shallow donor in crystalline ZnO, In₂O₃ and β-Ga₂O₃, as H or muonium is observed to be, while DD-PBE0 and HISS put its (+1/−1) level 0.3 eV under β-Ga₂O₃'s conduction edge. In dense amorphous InGaZnO₄ each method makes the lowest H⁺ stabler than the lowest H⁻ up to the conduction edge, in all eight cells, and in HSE06 no neutral atom was stable at any of 58 sites, as measured carriers and muons imply. A hydroxyl beside two trapped electrons, which was searched after that check, is stabler than the cell's lowest H⁺ at the edge in one of them in DD-PBE0 and HISS, and in none in r²SCAN or HSE06. With no bar set, H⁻'s filled level there (at the 50 or so sites where it stood out from the valence band) was on average 27% shallower in HSE06 than a measured state that grows with H but may be OH's, and 3 to 6% deeper in HISS and DD-PBE0. Five of hydrogen's harmonic wavenumbers in crystalline ZnO and In₂O₃ were 5.3% from measured ones in r²SCAN (root mean square, with the stretches' anharmonicity taken out), which just misses our bar of 5%. HSE06's gap of amorphous InGaZnO₄ is 21% under measured ones, and DD-PBE0's and HISS's are 8 to 9% over.", "diffusion": "For H⁺ in crystalline In₂O₃, HSE06's diffusivity at 450 °C was 6 times the measured one, within our bar of 30 times, but its activation energy was 44% (0.21 eV) too high, which misses our bar of 25%. In amorphous InGaZnO₄, HSE06's diffusivity (a geometric mean of eight cells) was off from four measured ones by a factor of 12 (from the logarithms' root mean square), within the bar of 30, being about 12 times too low at 100 °C and 19 times too high at 400. Its activation energy was 54% (0.44 eV) over the slope through those four, which misses the bar of 25%, and the other methods' were 46 to 68% over. The search was widened after the first comparison, in which HSE06 had a factor of 14 and 61%. The four are from one study, by way of a later paper's figure, of films rich in H whose ratio we took to be 1:1:1, and don't lie on one line: deuterium's slope up to 200 °C is 0.89 eV, and H's from 300 °C is 1.29. In crystalline ZnO, where we set no bar as measured slopes disagree, HSE06's diffusivity at 300 °C was about 85 times two measured ones, which traps may lower. Models of films' anneals and transistors' drift that were built on like calculations have missed their tests against measurements."}, "density_g/cm³": 6.04, "cells": 6, "the level (+1/−1) between a cell's lowest forms, with H⁻ alone at −1, from the conduction edge, in eV": {"cells": 6, "mean": {"r²SCAN": 1.11, "HSE06": 0.96, "DD-PBE0": 0.6, "HISS": 0.6, "HSE06, relaxed": 0.92}, "standard_deviation": {"r²SCAN": 0.17, "HSE06": 0.19, "DD-PBE0": 0.19, "HISS": 0.21, "HSE06, relaxed": 0.19}, "least": {"r²SCAN": 0.78, "HSE06": 0.62, "DD-PBE0": 0.25, "HISS": 0.24, "HSE06, relaxed": 0.58}, "most": {"r²SCAN": 1.28, "HSE06": 1.13, "DD-PBE0": 0.76, "HISS": 0.79, "HSE06, relaxed": 1.1}}, "the level (+1/−1) between a cell's lowest forms, with the lower of H⁻ and a hydroxyl beside two trapped electrons, from the conduction edge, in eV": {"cells": 6, "mean": {"r²SCAN": 0.96, "HSE06": 0.77, "DD-PBE0": 0.42, "HISS": 0.48, "HSE06, relaxed": 0.72}, "standard_deviation": {"r²SCAN": 0.22, "HSE06": 0.24, "DD-PBE0": 0.25, "HISS": 0.26, "HSE06, relaxed": 0.24}, "least": {"r²SCAN": 0.54, "HSE06": 0.33, "DD-PBE0": -0.03, "HISS": 0.02, "HSE06, relaxed": 0.3}, "most": {"r²SCAN": 1.17, "HSE06": 1.04, "DD-PBE0": 0.69, "HISS": 0.78, "HSE06, relaxed": 1.0}, "note": "In 3 of those cells it rests on a trap that is shallow in r²SCAN, and half or more of such forms ionised in a larger cell."}, "a cell's lowest formation energy at charge +1, with the Fermi level at the conduction edge, in eV": {"cells": 6, "mean": {"r²SCAN": -1.49, "HSE06": -1.33, "DD-PBE0": -0.98, "HISS": -1.02, "HSE06, relaxed": -1.29}, "standard_deviation": {"r²SCAN": 0.09, "HSE06": 0.13, "DD-PBE0": 0.13, "HISS": 0.18, "HSE06, relaxed": 0.14}, "least": {"r²SCAN": -1.6, "HSE06": -1.51, "DD-PBE0": -1.16, "HISS": -1.3, "HSE06, relaxed": -1.48}, "most": {"r²SCAN": -1.36, "HSE06": -1.12, "DD-PBE0": -0.76, "HISS": -0.75, "HSE06, relaxed": -1.05}}, "a cell's lowest formation energy at charge −1 as H⁻, with the Fermi level at the conduction edge, in eV": {"cells": 6, "mean": {"r²SCAN": 0.74, "HSE06": 0.59, "DD-PBE0": 0.21, "HISS": 0.18, "HSE06, relaxed": 0.56}, "standard_deviation": {"r²SCAN": 0.37, "HSE06": 0.38, "DD-PBE0": 0.38, "HISS": 0.4, "HSE06, relaxed": 0.38}, "least": {"r²SCAN": 0.05, "HSE06": -0.1, "DD-PBE0": -0.49, "HISS": -0.54, "HSE06, relaxed": -0.14}, "most": {"r²SCAN": 1.04, "HSE06": 0.93, "DD-PBE0": 0.56, "HISS": 0.61, "HSE06, relaxed": 0.88}}, "the long-range barrier at charge +1, in eV": {"cells": 6, "mean": {"r²SCAN": 1.44, "HSE06": 1.5, "DD-PBE0": 1.51, "HISS": 1.58, "HSE06, relaxed": 1.49}, "standard_deviation": {"r²SCAN": 0.15, "HSE06": 0.19, "DD-PBE0": 0.2, "HISS": 0.23, "HSE06, relaxed": 0.19}, "least": {"r²SCAN": 1.2, "HSE06": 1.17, "DD-PBE0": 1.18, "HISS": 1.21, "HSE06, relaxed": 1.18}, "most": {"r²SCAN": 1.63, "HSE06": 1.74, "DD-PBE0": 1.76, "HISS": 1.9, "HSE06, relaxed": 1.74}}, "D's activation energy from 100 to 400 °C, in eV": {"cells": 6, "mean": {"r²SCAN": 1.38, "HSE06": 1.44, "DD-PBE0": 1.45, "HISS": 1.51, "HSE06, relaxed": 1.44}, "standard_deviation": {"r²SCAN": 0.13, "HSE06": 0.17, "DD-PBE0": 0.18, "HISS": 0.23, "HSE06, relaxed": 0.17}, "least": {"r²SCAN": 1.2, "HSE06": 1.17, "DD-PBE0": 1.17, "HISS": 1.12, "HSE06, relaxed": 1.18}, "most": {"r²SCAN": 1.56, "HSE06": 1.64, "DD-PBE0": 1.66, "HISS": 1.77, "HSE06, relaxed": 1.64}}, "the formation energy at charge +1 at the top of the lowest way of hops across a cell, with the Fermi level at the conduction edge, in eV": {"cells": 6, "mean": {"r²SCAN": -0.04, "HSE06": 0.17, "DD-PBE0": 0.54, "HISS": 0.56, "HSE06, relaxed": 0.2}, "standard_deviation": {"r²SCAN": 0.1, "HSE06": 0.11, "DD-PBE0": 0.11, "HISS": 0.11, "HSE06, relaxed": 0.09}, "least": {"r²SCAN": -0.16, "HSE06": 0.05, "DD-PBE0": 0.42, "HISS": 0.46, "HSE06, relaxed": 0.12}, "most": {"r²SCAN": 0.07, "HSE06": 0.34, "DD-PBE0": 0.7, "HISS": 0.73, "HSE06, relaxed": 0.35}}, "log10 of D, in cm²/s, at 100 °C": {"cells": 6, "mean": {"r²SCAN": -19.4, "HSE06": -20.0, "DD-PBE0": -20.2, "HISS": -21.1, "HSE06, relaxed": -20.0}, "standard_deviation": {"r²SCAN": 1.5, "HSE06": 2.0, "DD-PBE0": 2.1, "HISS": 2.8, "HSE06, relaxed": 2.0}}, "log10 of D, in cm²/s, at 200 °C": {"cells": 6, "mean": {"r²SCAN": -15.5, "HSE06": -15.9, "DD-PBE0": -16.1, "HISS": -16.8, "HSE06, relaxed": -15.9}, "standard_deviation": {"r²SCAN": 1.2, "HSE06": 1.5, "DD-PBE0": 1.6, "HISS": 2.1, "HSE06, relaxed": 1.5}}, "log10 of D, in cm²/s, at 300 °C": {"cells": 6, "mean": {"r²SCAN": -12.9, "HSE06": -13.3, "DD-PBE0": -13.4, "HISS": -14.0, "HSE06, relaxed": -13.2}, "standard_deviation": {"r²SCAN": 0.9, "HSE06": 1.2, "DD-PBE0": 1.2, "HISS": 1.7, "HSE06, relaxed": 1.2}}, "log10 of D, in cm²/s, at 400 °C": {"cells": 6, "mean": {"r²SCAN": -11.1, "HSE06": -11.4, "DD-PBE0": -11.5, "HISS": -12.0, "HSE06, relaxed": -11.4}, "standard_deviation": {"r²SCAN": 0.8, "HSE06": 1.0, "DD-PBE0": 1.0, "HISS": 1.4, "HSE06, relaxed": 1.0}}, "log10 of D at the edge, in cm²/s, at 100 °C": {"cells": 6, "mean": {"r²SCAN": -19.4, "HSE06": -20.0, "DD-PBE0": -20.3, "HISS": -21.1, "HSE06, relaxed": -20.0}, "standard_deviation": {"r²SCAN": 1.5, "HSE06": 2.0, "DD-PBE0": 2.0, "HISS": 2.7, "HSE06, relaxed": 2.0}}, "log10 of D at the edge, in cm²/s, at 200 °C": {"cells": 6, "mean": {"r²SCAN": -15.5, "HSE06": -15.9, "DD-PBE0": -16.2, "HISS": -16.8, "HSE06, relaxed": -15.9}, "standard_deviation": {"r²SCAN": 1.2, "HSE06": 1.5, "DD-PBE0": 1.5, "HISS": 2.1, "HSE06, relaxed": 1.5}}, "log10 of D at the edge, in cm²/s, at 300 °C": {"cells": 6, "mean": {"r²SCAN": -12.9, "HSE06": -13.3, "DD-PBE0": -13.4, "HISS": -14.0, "HSE06, relaxed": -13.2}, "standard_deviation": {"r²SCAN": 0.9, "HSE06": 1.2, "DD-PBE0": 1.2, "HISS": 1.7, "HSE06, relaxed": 1.2}}, "log10 of D at the edge, in cm²/s, at 400 °C": {"cells": 6, "mean": {"r²SCAN": -11.1, "HSE06": -11.4, "DD-PBE0": -11.5, "HISS": -12.0, "HSE06, relaxed": -11.4}, "standard_deviation": {"r²SCAN": 0.8, "HSE06": 1.0, "DD-PBE0": 1.0, "HISS": 1.4, "HSE06, relaxed": 1.0}}, "r²SCAN's_energy_at_charge_+1,_over_its_cell's_mean,_by_the_metals_about_the_O_eV": {"InZn2": "-0.50, with a standard deviation of 0.23 over 10 sites", "In2Zn": "-0.36, with a standard deviation of 0.33 over 32 sites", "GaZn2": "-0.34, with a standard deviation of 0.27 over 14 sites", "In3": "-0.18, with a standard deviation of 0.26 over 30 sites", "InGaZn": "-0.11, with a standard deviation of 0.35 over 60 sites", "InZn3": "-0.08, with a standard deviation of 0.33 over 22 sites", "Ga2Zn": "-0.04, with a standard deviation of 0.35 over 9 sites", "In2Ga": "-0.02, with a standard deviation of 0.36 over 53 sites", "In2Zn2": "0.01, with a standard deviation of 0.33 over 68 sites", "In3Zn": "0.05, with a standard deviation of 0.33 over 61 sites", "InGaZn2": "0.07, with a standard deviation of 0.39 over 30 sites", "In2Ga2": "0.09, with a standard deviation of 0.26 over 14 sites", "InGa2": "0.12, with a standard deviation of 0.30 over 32 sites", "GaZn3": "0.13, with a standard deviation of 0.43 over 10 sites", "In4": "0.17, with a standard deviation of 0.36 over 24 sites", "In2GaZn": "0.18, with a standard deviation of 0.34 over 49 sites", "InGa2Zn": "0.21, with a standard deviation of 0.36 over 14 sites", "In3Ga": "0.31, with a standard deviation of 0.38 over 17 sites"}}